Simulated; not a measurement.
{"formula": "U2Co2In", "space_group": "P4/mbm", "property": "a calculation that gave no result", "of": {"calculation": "a slab", "settings": {"faces": 3, "most_electrons": 2100, "hybrid_electrons": 1200, "states": true, "thickness": 12, "hybrid": false}, "face": "(1 1 0)", "cut": "2 of 3"}, "method": {"name": "a slab, for the crystal as relaxed in r²SCAN", "program": "dft"}, "notes": ["The remaining notes are on the crystal's structure and ground state.", "r²SCAN puts the magnetic metals Cr, Fe and Co too low in energy beside many of their compounds, so one that has been made can seem unstable, most of all where that element is among its competing phases.", "A partly filled 5f shell has several states in r²SCAN, and a calculation can end in one that is up to 0.1 eV per atom above the lowest, with another gap and another ranking of the magnetic orders. In our tests, r²SCAN's volumes for metals with moments on uranium ran from 4% too small to 7% too large.", "DFT can miss strong correlation in the 5f bands of uranium, so the real states at the Fermi level may be quite different.", "r²SCAN can give a metal moments that are too large, or that the real one lacks, and can choose the wrong order."], "caution": "Some of these results are doubtful; see the notes after them.", "structure": {"cell": {"a": 7.436, "c": 3.39}, "sites": [["U", "4g", 0.1625, 0.6625, 0], ["Co", "4h", 0.3615, 0.8615, 0.5], ["In", "2b", 0, 0, 0.5]], "relaxed_in": "r²SCAN", "starting_structure": "a calculated one from the Materials Project"}, "ground_state": {"method": "r²SCAN", "program": "dft", "energy_above_hull_meV_per_atom": 97, "magnetic_order": "ferrimagnetic"}, "notes_on_the_results": {"notes": ["Those differ slightly, which adds to the error of any difference between the runs, and can by itself fail a check.", "The slab of (1 1 0) gave no values. A run needed more time or memory than it was given.", "The remaining notes are on the crystal's structure and ground state.", "The ground state's moments on uranium are the spins alone, without the orbital moments that spin–orbit coupling brings. The real moments on uranium, and their order, may be quite different, and in many such metals they vanish."]}, "run_times": {"this_calculation": ["The learned potential PET-OMat, first guess at the structure, which DFT may not use (10 atoms): 16 s on 4 vCPUs (Intel Xeon).", "The learned potential PET-OMat, screening and relaxations of candidate slabs, 3 runs (at most 96 atoms): from 64 s (1 face) to 3.2 min (10 faces) on 16 vCPUs (AMD EPYC), summing to 5.8 min.", "r²SCAN relaxation in a fixed cell (50 atoms, 20 k-points, spin-polarised, cell with vacuum, 10 steps): 12 min on 16 vCPUs (Intel Xeon).", "r²SCAN single point, 4 runs (spin-polarised): from 26 s (10 atoms, 1,152 k-points) to 8.9 min (50 atoms, 48 k-points, cell with vacuum) on 16 vCPUs, summing to 12 min.", "r²SCAN relaxation in a fixed cell, 3 runs (20 atoms, spin-polarised, cell with vacuum): from 21 min (55 k-points, 6 steps) to 47 min (44 k-points, 8 steps) on 16 vCPUs (Intel Xeon), summing to 96 min.", "r²SCAN single point (20 atoms, 128 k-points, spin-polarised, cell with vacuum): 15 min on 32 vCPUs (Intel Xeon).", "r²SCAN single point, 2 runs (20 atoms, 96 k-points, spin-polarised, cell with vacuum): 6.9 to 36 min each on 16 vCPUs.", "r²SCAN relaxation in a fixed cell, with its SCF unconverged, 2 runs (40 atoms, 33 k-points, spin-polarised, cell with vacuum): 29 min and 2.8 h (4 steps) on 16 vCPUs (Intel Xeon).", "r²SCAN relaxation in a fixed cell, out of memory (40 atoms, 33 k-points, spin-polarised, cell with vacuum): 2 s on 32 vCPUs (Intel Xeon).", "r²SCAN relaxation in a fixed cell, unfinished (40 atoms, 22 k-points, spin-polarised, cell with vacuum): 5.0 h on 16 vCPUs (Intel Xeon).", "Together these used 186 vCPU-hours."]}}